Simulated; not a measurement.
{"formula": "Hg2PCl2", "space_group": "C2/m", "property": "Bader charges", "method": {"name": "r²SCAN+rVV10, with Bader's analysis of the density", "program": "our DFT code", "known_error": "In our tests on over 100 crystals, our DFT code's and VASP's mean charges of an element differed by 0.01 e in the median, and by about 0.3 e at most, in perchlorates, where our DFT code's match a calculation with all the electrons."}, "notes": ["Sites are numbered by element in the order of the structure's list, and are given only where an element's atoms differ by 0.05 e or more.", "A Bader charge is not an oxidation state: in a salt it's usually smaller, and in an alloy it also counts how the atoms share the space.", "Our own script averages the atoms' charges, and gives any maximum of the density on a bond between two like atoms of a non-metal or metalloid to those atoms.", "The values leave out spin–orbit coupling.", "The remaining notes are on the crystal's structure and ground state.", "The gap in r²SCAN+rVV10 is typically 20 to 30% too narrow, by our tests."], "values": {"mean_charges_e": {"Hg": 0.58, "P": 0.0, "Cl": -0.58}, "charges_of_unlike_sites_e": {"Hg1": 0.48, "Hg2": 0.69, "Cl1": -0.62, "Cl2": -0.54}, "mean_basin_volumes_Å3": {"Hg": 23.5, "P": 19.1, "Cl": 25.9}}, "structure": {"cell": {"a": 8.66, "b": 7.97, "c": 7.685, "beta": 117.33}, "sites": [["Hg", "4e", 0.25, 0.25, 0], ["Hg", "4i", 0.2164, 0, 0.4281], ["P", "4i", 0.141, 0, 0.0858], ["Cl", "4h", 0, 0.2243, 0.5], ["Cl", "4i", 0.3946, 0, 0.7807]], "relaxed_in": "r²SCAN+rVV10", "starting_structure": "a calculated one from the Materials Project"}, "ground_state": {"method": "r²SCAN+rVV10", "program": "our DFT code", "energy_above_hull_meV_per_atom": 0, "magnetic_order": "none"}, "run_times": {"this_property": ["Our DFT code, r²SCAN+rVV10 single point with Bader charges (10 atoms, 175 k-points): 10 s on 16 vCPUs (AMD EPYC)."]}}